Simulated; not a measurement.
{"material": "amorphous Sb₃₉Se₆₁", "family": "infrared chalcogenide glasses", "design": {"base": "Se", "second": "Sb", "second_percent": 39, "third": null, "third_percent": 0, "fourth": null, "fourth_percent": 0}, "nominal_atomic_percent": {"Sb": 39.0, "Se": 61.0}, "method": "One cell of this glass, which learned potentials quenched from the melt and DFT then relaxed. One cell's values scatter about the glass's. The melts were cooled under a load, which was chosen to bring six trial glasses near their measured densities. So fast a quench leaves more disorder than a real glass has, and the composition may really crystallise or unmix. VASP then calculated the cells in r²SCAN+rVV10 at one k-point, without spin. A learned potential proposes how the ions follow a strain or a field, and directions in which it slides are pinned. That can leave one cell's modulus a fifth too high. The moduli are Voigt's averages, an upper bound. Neighbours are counted within 0.4 Å of the sum of their covalent radii but not across four-membered rings, and their means are over the atoms. The mean bond length averages each kind of bond's median. The formation energy is from the elements' crystals and molecules, with no correction. The electrons' responses are plain r²SCAN's. The spectrum is of independent electrons on a finer mesh, with the empty bands raised by HSE06's shift. Tauc's line is fitted where α is 100,000 to 400,000 per cm. The index is at 1550 nm, from that spectrum alone. The index leaves out the defects' absorption, below the Tauc gap or under 0.25 eV in r²SCAN. A nearly gapless cell's index can be a fifth from the others'.", "check_against_measurements": {"summary": "Against measurements on chalcogenide films and glasses, this method's mean error, and its root-mean-square error in a change, were: density 3% low and 4% (32 cases, and 1 with no value); Young's modulus 14% low and 20% (32 cases); index 7% high and 11% (18 cases); dielectric constant κ 4% high and 24% (8 cases, and 2 with no value); Tauc gap 22% low and 29% (27 cases). Over amorphous materials of all sorts, they were 1% high and 2% for 50 bond lengths, and 1% high and 13% for 53 coordination numbers. Between like materials the Tauc gap did no better than predicting no change. There were too few cases to judge dielectric constant κ. No formation energy or thermal conductivity was compared.", "properties": {"density": {"bar": "met", "least_change_taken_as_resolved": "10%"}, "Young's modulus": {"bar": "missed, with an error in a change of 20%, against a bar of 13% and 44% for predicting no change", "least_change_taken_as_resolved": "22%"}, "refractive index": {"bar": "missed, with an error in a change of 11%, against a bar of 3.5% and 22% for predicting no change", "least_change_taken_as_resolved": "13%"}, "mean bond length": {"bar": "missed, with an error in a change of 2.7% among films, against a bar of 2% and 22% for predicting no change", "least_change_taken_as_resolved": "4%"}, "mean coordination number": {"bar": "missed, with an error in a change of 13% (15% among films), against a bar of 10% and 69% for predicting no change", "least_change_taken_as_resolved": "17%"}}, "failed": {"Tauc gap, between like materials": "an error in a change of 29%, against a bar of 9% and 24% for predicting no change"}}, "atoms_in_the_cell": {"Sb": 38, "Se": 60}, "density_g_per_cm3": 5.192, "youngs_modulus_gpa": 19.631, "mean_bond_length_angstrom": 2.639, "formation_energy_ev_per_atom": -0.185, "bulk_modulus_gpa": 15.381, "shear_modulus_gpa": 7.625, "failures": [], "structure_from_the_learned_potential": {"cubic_cell_side_angstrom": 14.283, "positions_angstrom": {"Sb": [[13.023, 11.178, 10.173], [13.79, 5.706, 7.557], [11.937, 10.636, 13.676], [4.639, 4.103, 10.922], [6.529, 11.002, 1.202], [9.156, 12.888, 11.966], [3.24, 1.012, 13.533], [10.122, 1.569, 6.039], [2.887, 12.321, 11.265], [4.001, 11.198, 7.587], [11.576, 8.42, 7.117], [6.019, 0.105, 7.922], [6.746, 7.156, 2.845], [2.906, 9.918, 14.237], [7.618, 4.137, 5.21], [4.042, 6.177, 14.226], [7.533, 4.74, 13.41], [2.618, 14.258, 2.824], [2.981, 3.401, 7.805], [3.04, 7.459, 6.573], [8.646, 10.574, 4.804], [7.488, 0.534, 0.341], [14.261, 2.393, 1.175], [1.57, 14.05, 8.209], [10.21, 5.92, 1.598], [6.167, 0.545, 4.206], [8.403, 2.875, 9.763], [0.756, 11.187, 5.712], [8.037, 6.449, 8.944], [0.621, 7.15, 3.625], [12.011, 11.534, 3.023], [0.647, 3.037, 11.1], [3.971, 8.154, 10.875], [13.315, 0.548, 4.416], [3.933, 4.311, 3.816], [11.447, 3.818, 12.178], [13.761, 6.419, 0.195], [9.961, 8.772, 10.846]], "Se": [[1.282, 2.059, 3.726], [4.11, 12.014, 1.143], [3.97, 13.654, 5.027], [8.123, 7.408, 0.648], [12.864, 4.961, 2.152], [13.007, 9.857, 4.812], [4.441, 1.681, 1.438], [5.683, 2.499, 5.979], [5.762, 6.812, 12.219], [10.853, 2.163, 10.252], [1.051, 0.066, 0.296], [0.137, 8.646, 1.445], [2.184, 10.586, 9.423], [6.618, 13.062, 12.929], [6.816, 2.515, 12.159], [8.932, 2.35, 3.83], [0.795, 13.982, 10.644], [10.936, 6.889, 9.181], [10.02, 9.783, 2.78], [2.237, 5.094, 9.682], [4.003, 1.796, 9.755], [12.322, 2.752, 5.463], [4.601, 8.168, 1.499], [10.576, 10.797, 9.279], [1.159, 11.364, 12.918], [12.028, 6.26, 5.699], [7.751, 13.024, 2.296], [12.304, 0.912, 2.023], [9.216, 6.745, 4.336], [13.679, 12.99, 7.217], [2.199, 7.341, 12.661], [9.352, 10.609, 13.314], [0.73, 12.285, 3.366], [9.402, 3.852, 7.214], [6.327, 10.028, 3.742], [9.47, 3.639, 0.518], [7.508, 13.459, 5.935], [13.094, 1.903, 12.897], [11.314, 7.154, 13.888], [5.765, 12.104, 9.236], [4.745, 10.209, 12.31], [5.738, 5.05, 8.747], [9.943, 0.274, 13.76], [5.176, 8.962, 7.296], [4.973, 6.219, 5.307], [1.354, 5.143, 5.795], [8.596, 8.149, 6.134], [6.121, 4.505, 2.334], [10.97, 13.119, 4.749], [2.283, 3.446, 13.168], [9.035, 5.618, 11.348], [14.185, 8.27, 7.983], [12.23, 12.753, 12.143], [2.49, 8.836, 4.429], [7.526, 8.86, 9.675], [13.448, 5.172, 11.15], [2.168, 5.508, 2.172], [8.271, 0.347, 9.186], [12.841, 9.048, 11.783], [0.706, 2.121, 7.61]]}}, "structure_relaxed_by_dft": {"cubic_cell_side_angstrom": 14.415, "positions_angstrom": {"Sb": [[13.06, 11.258, 10.294], [13.77, 5.835, 7.392], [11.973, 10.377, 13.806], [4.566, 4.242, 10.939], [6.588, 11.267, 0.999], [9.48, 12.967, 12.217], [3.424, 1.175, 13.693], [10.141, 1.466, 6.258], [2.743, 12.44, 11.361], [3.92, 11.386, 7.746], [11.685, 8.608, 7.073], [5.953, 0.013, 8.141], [6.804, 7.321, 2.896], [3.002, 10.06, 14.387], [7.491, 4.042, 5.455], [4.426, 6.279, 14.177], [7.618, 4.73, 13.474], [2.531, 0.188, 2.877], [2.87, 3.466, 7.875], [3.121, 7.661, 6.512], [8.775, 10.781, 4.633], [7.763, 0.549, 0.495], [0.05, 2.586, 1.193], [1.529, 14.221, 8.293], [10.314, 6.118, 1.62], [6.188, 0.497, 4.301], [8.435, 2.681, 10.003], [0.913, 11.449, 5.556], [8.131, 6.405, 8.988], [0.7, 7.19, 3.522], [12.132, 11.727, 2.957], [0.756, 3.013, 11.239], [4.258, 8.386, 11.003], [13.352, 0.624, 4.457], [3.907, 4.494, 3.86], [11.603, 3.612, 12.359], [13.919, 6.492, 0.006], [10.037, 8.774, 10.852]], "Se": [[1.3, 2.209, 3.855], [4.127, 12.048, 1.37], [3.886, 13.7, 4.891], [8.256, 7.573, 0.772], [13.082, 4.968, 1.939], [13.272, 10.114, 4.712], [4.482, 1.676, 1.609], [5.536, 2.419, 6.06], [6.099, 7.114, 12.308], [10.865, 1.9, 10.525], [1.318, 0.094, 0.442], [0.177, 8.662, 1.354], [2.153, 10.611, 9.555], [6.791, 13.212, 13.265], [6.814, 2.442, 12.563], [8.805, 2.206, 4.097], [0.6, 14.019, 10.69], [11.054, 6.997, 9.087], [10.296, 9.828, 2.799], [2.231, 5.166, 9.792], [3.943, 1.917, 9.925], [12.259, 2.735, 5.594], [4.753, 8.237, 1.456], [10.614, 10.889, 9.382], [1.141, 11.382, 13.108], [12.058, 6.512, 5.517], [7.814, 13.048, 2.456], [12.477, 1.157, 2.048], [9.005, 6.901, 4.544], [13.898, 13.082, 7.156], [2.507, 7.398, 12.737], [9.397, 10.552, 13.329], [0.801, 12.565, 3.175], [9.365, 3.67, 7.49], [6.513, 9.975, 3.65], [9.495, 3.826, 0.633], [7.262, 13.383, 6.091], [13.415, 1.816, 13.077], [11.409, 7.186, 13.905], [5.699, 12.151, 9.443], [4.773, 10.515, 12.457], [5.833, 5.032, 8.781], [10.208, 0.062, 14.181], [5.153, 9.228, 7.201], [5.066, 6.414, 5.267], [1.344, 5.176, 5.844], [8.559, 8.459, 6.183], [6.222, 4.567, 2.585], [11.083, 13.324, 4.678], [2.399, 3.57, 13.319], [9.193, 5.462, 11.361], [14.278, 8.39, 7.82], [12.343, 12.667, 12.429], [2.509, 8.944, 4.326], [7.597, 8.843, 9.698], [13.484, 5.0, 11.144], [2.328, 5.636, 2.078], [8.207, 0.163, 9.379], [12.949, 9.049, 11.761], [0.601, 2.167, 7.778]]}}, "run_times": ["melt and quench on a learned NEP in LAMMPS, and an anneal on PET-MAD-S 1.6, 6 runs (98 to 102 atoms): 840 to 1,170 s each on 4 vCPUs (AMD EPYC).", "r²SCAN+rVV10 relaxation in VASP, 5 runs (98 to 102 atoms): 465 to 1,906 s each on 16 vCPUs (AMD EPYC).", "r²SCAN response to a field in VASP, 2 runs (98 to 102 atoms): 1,559 to 2,605 s each on 16 vCPUs (AMD EPYC, Intel Xeon).", "r²SCAN+rVV10 force constants in VASP, 2 runs (98 to 102 atoms): 372 to 400 s each on 16 vCPUs (AMD EPYC, Intel Xeon).", "r²SCAN+rVV10 elastic constants in VASP, 5 runs (98 to 102 atoms): 794 to 1,509 s each on 16 vCPUs (AMD EPYC).", "HSE06 levels in VASP, 4 runs (98 to 102 atoms): 148 to 267 s each on 16 vCPUs (AMD EPYC).", "r²SCAN optical spectrum in VASP, 4 runs (98 to 102 atoms): 408 to 550 s each on 16 vCPUs (AMD EPYC).", "r²SCAN response to a field in VASP, with no result, 2 runs: 113 to 163 s each on 16 vCPUs (AMD EPYC)."]}